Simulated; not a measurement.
{"series": "Selective deposition: a molecule's loss from a layer of each inhibitor on bare Pt(111), by H₂O [water]", "what_changes": "the inhibitor", "about": "These values are gathered from the members' own records, and the series may have further members that aren't given here. A pair of members is compared in the methods that have both. The methods disagree on it if two put it in opposite orders, each by more than any stated margin, and it's otherwise too close to tell if one is within that margin. Signs are counted likewise. A percentage is null where the mean size is within the margin. Agreement between methods doesn't show that they're right.", "quantities": [{"quantity": "the energy of the fastest reaction's top, from the reactants, in eV", "methods_and_checks": ["Each member is the first loss from one small, full layer, of a molecule from its better-held half (or of the nearest pairs, for a disulfide). A molecule's going back as it came is left out of the losses by heat. Which sorts were searched depends on what lies near those molecules, such as a proton of the face's, so a difference between members may be their packings' doing. A lower path, or another reaction altogether, may exist. Plane-wave PAW DFT on slabs in the DFT code. Learned potentials proposed the structures, r²SCAN+rVV10 converged them, and any other method is a single point on those. Energies have no zero-point terms. The fastest of the searched reactions is taken for each member, by transition-state theory at 250 °C and 10 Pa, so its sort can change along the series. No rate can exceed the gas's collisions with a site. A star marks what is bound to the surface, and an amorphous face is one small patch, whose sites may not be typical. A product can fall back until its by-product leaves, or until a further step uses it up, which is assumed to take a second. An H atom that splits off an arriving molecule on a metal is assumed not to return. This method's transition states missed our check against measurements: r²SCAN+rVV10 put 18 of 19, mostly of small molecules on silicon and metals, lower against the gas than experiments do, and was off by 0.38 eV on average (76% of their mean size, or 3.7 decades in a rate at 250 °C), and rev-vdW-DF2 by 0.30 eV (59%). A second check judged r²SCAN+rVV10's mean errors by pass marks that we fixed beforehand. Its measurements are mostly of small molecules, and its desorptions mostly of weakly bound ones, near 200 K. The 55 free-energy barriers to desorption from metals were 22% off, mostly too high, which passes, but is no better than guessing one value for all (rev-vdW-DF2 was 30% off, mostly too low, and misses). Without Au and Ag r²SCAN+rVV10's error is 32%, which would miss. The 31 on bare oxides and graphite were 18% off, which passes (rev-vdW-DF2 was 29% off, and misses). The 20 prefactors of desorption were 1.5 decades off, mostly too high, which only just passes, but is no better than guessing one value for all. The 16 free-energy barriers to a first reaction on metals were 26% off, mostly too low, which misses (rev-vdW-DF2 was 26% off, mostly too low, and misses). The 14 free-energy barriers to a layer's decomposition on metals were 51% off, mostly too high, which misses, and is no better than guessing one value for all (rev-vdW-DF2 was 50% off, and misses). The worst was four times too high, in a perfect layer that left its fragments no free site, and 3 more layers gave no value. The 10 chances that a precursor reacts at a collision were 4.2 decades off, too high in 8, which misses, and is no better than guessing one value for all (rev-vdW-DF2 was 4.0 decades off, too high in 8, and misses). About half of those references are our estimates from the dose that saturates a face, whereas the calculation is for its best site. The 12 chances that H₂ or CH₄ reacts at a collision with a metal were 1.6 decades off, too high in 12, which passes (rev-vdW-DF2 was 1.0 decades off, too high in 10, and passes). The 43 full layers' densities were 27% off, which misses. On metals the outcome was right for 42 of 43 molecules that react on heating, and 18 of 27 that leave whole, which misses. Another 5 of its slowest cases hadn't ended. No rate was checked for a precursor of Mo, Ru or Hf, on a native oxide, or for any precursor on a layer. These are calculated steps on ideal slabs, and no forecast of whether or where a film grows, even where the methods agree. A rule that we built on such steps called 22 of 50 published cases of selective deposition rightly (44%), where always saying “no selectivity” gets 25."], "members": [{"member": "AcOH [acetic acid]", "note": "C₂H₃O₂* + H₂O → AcOH + OH*. A stretch of its way has no located saddle, and a higher one may lie there. In r²SCAN+rVV10 its products lie 0.80 eV above that top, which can matter more to its rate. Its cell is the wider one. The face has rearranged under the bound molecule, in that 1 of its Pt–O bonds parted. The binding includes that, and no barrier to it was searched for.", "r²SCAN+rVV10": 0.14, "optB88-vdW": 0.14}, {"member": "BuPO₃H₂ [butylphosphonic acid]", "note": "C₄H₁₀O₃P* + H₂O → BuPO₃H₂ + OH*. A stretch of its way has no located saddle, and a higher one may lie there. In r²SCAN+rVV10 its products lie 1.36 eV above that top, which can matter more to its rate. Its cell is the wider one.", "r²SCAN+rVV10": 1.12, "rev-vdW-DF2": 1.25, "optB88-vdW": 1.28}, {"member": "BuSH [butanethiol]", "note": "C₄H₉S* + H₂O → BuSH + OH*. In r²SCAN+rVV10 its products lie 0.39 eV above that top, which can matter more to its rate. Its cell is the wider one. The layer is crowded, in that its weakest molecule gains 1.0 eV less than a lone one in r²SCAN+rVV10. Any one molecule's loss can relieve that, so a fast loss may only thin the layer.", "r²SCAN+rVV10": 1.63, "rev-vdW-DF2": 1.68, "optB88-vdW": 1.59}, {"member": "EtOH [ethanol]", "note": "C₂H₅O* + H₂O → EtOH + OH*. Another proposed path, which might be lower, came to nothing in DFT. Its cell is the wider one. The layer is crowded, in that its weakest molecule gains up to 0.3 eV less than a lone one in r²SCAN+rVV10. Any one molecule's loss can relieve that, so a fast loss may only thin the layer.", "r²SCAN+rVV10": 0.82, "rev-vdW-DF2": 0.98, "optB88-vdW": 1.04}, {"member": "Hacac [acetylacetone (enol)]", "note": "C₅H₇O₂* + H₂O → Hacac + OH*. A stretch of its way has no located saddle, and a higher one may lie there. Bonds other than its own changed too, and the energies include that. In r²SCAN+rVV10 its products lie 0.21 eV above that top, which can matter more to its rate. Its cell is the wider one. The layer is crowded, in that its weakest molecule gains 0.4 eV less than a lone one in r²SCAN+rVV10. Any one molecule's loss can relieve that, so a fast loss may only thin the layer. ", "r²SCAN+rVV10": 1.07, "rev-vdW-DF2": 1.1, "optB88-vdW": 1.03}, {"member": "Si(nPr)(OMe)₃ [trimethoxy(propyl)silane]", "note": "C₆H₁₅O₃Si* + H₂O → Si(nPr)(OMe)₃ + OH*. In r²SCAN+rVV10 its products lie 0.60 eV above that top, which can matter more to its rate. Its cell is the wider one. The layer is crowded, in that its weakest molecule gains 0.3 eV less than a lone one in r²SCAN+rVV10. Any one molecule's loss can relieve that, so a fast loss may only thin the layer. ", "r²SCAN+rVV10": 1.03, "rev-vdW-DF2": 1.14, "optB88-vdW": 1.16}, {"member": "SiMe₂(NMe₂)₂ [bis(dimethylamino)dimethylsilane]", "note": "C₆H₁₇N₂Si* + H₂O → SiMe₂(NMe₂)₂ + OH*. In r²SCAN+rVV10 its products lie 0.89 eV above that top, which can matter more to its rate. Its cell is the wider one. The layer is crowded, in that its weakest molecule gains 0.8 eV less than a lone one in r²SCAN+rVV10. Any one molecule's loss can relieve that, so a fast loss may only thin the layer.", "r²SCAN+rVV10": 1.2, "rev-vdW-DF2": 1.29, "optB88-vdW": 1.31}, {"member": "SiMe₃(NMe₂) [(dimethylamino)trimethylsilane]", "note": "C₅H₁₄NSi* + H₂O → SiMe₃(NMe₂) + OH*. In r²SCAN+rVV10 its products lie 0.66 eV above that top, which can matter more to its rate. Its cell is the wider one. The layer is crowded, in that its weakest molecule gains 0.4 eV less than a lone one in r²SCAN+rVV10. Any one molecule's loss can relieve that, so a fast loss may only thin the layer.", "r²SCAN+rVV10": 1.06, "rev-vdW-DF2": 1.16, "optB88-vdW": 1.18}, {"member": "hexyne [3-hexyne]", "note": "C₆H₉* + H₂O → hexyne + OH*. In r²SCAN+rVV10 its products lie 1.19 eV above that top, which can matter more to its rate. Its cell is the wider one. The layer is crowded, in that its weakest molecule gains 1.6 eV less than a lone one in r²SCAN+rVV10. Any one molecule's loss can relieve that, so a fast loss may only thin the layer.", "r²SCAN+rVV10": 1.43, "rev-vdW-DF2": 1.53, "optB88-vdW": 1.56}, {"member": "pyridine", "note": "C₅H₄N* + H₂O → pyridine + OH*. In r²SCAN+rVV10 its products lie 0.30 eV above that top, which can matter more to its rate. Its cell is the wider one. The layer is crowded, in that its weakest molecule gains 0.6 eV less than a lone one in r²SCAN+rVV10. Any one molecule's loss can relieve that, so a fast loss may only thin the layer.", "r²SCAN+rVV10": 1.32, "rev-vdW-DF2": 1.41, "optB88-vdW": 1.42}]}, {"quantity": "the fastest reaction's barrier from the bound molecule, in eV", "methods_and_checks": ["Each member is the first loss from one small, full layer, of a molecule from its better-held half (or of the nearest pairs, for a disulfide). A molecule's going back as it came is left out of the losses by heat. Which sorts were searched depends on what lies near those molecules, such as a proton of the face's, so a difference between members may be their packings' doing. A lower path, or another reaction altogether, may exist. Plane-wave PAW DFT on slabs in the DFT code. Learned potentials proposed the structures, r²SCAN+rVV10 converged them, and any other method is a single point on those. Energies have no zero-point terms. The fastest of the searched reactions is taken for each member, by transition-state theory at 250 °C and 10 Pa, so its sort can change along the series. No rate can exceed the gas's collisions with a site. A star marks what is bound to the surface, and an amorphous face is one small patch, whose sites may not be typical. A product can fall back until its by-product leaves, or until a further step uses it up, which is assumed to take a second. An H atom that splits off an arriving molecule on a metal is assumed not to return. This method's transition states missed our check against measurements: r²SCAN+rVV10 put 18 of 19, mostly of small molecules on silicon and metals, lower against the gas than experiments do, and was off by 0.38 eV on average (76% of their mean size, or 3.7 decades in a rate at 250 °C), and rev-vdW-DF2 by 0.30 eV (59%). A second check judged r²SCAN+rVV10's mean errors by pass marks that we fixed beforehand. Its measurements are mostly of small molecules, and its desorptions mostly of weakly bound ones, near 200 K. The 55 free-energy barriers to desorption from metals were 22% off, mostly too high, which passes, but is no better than guessing one value for all (rev-vdW-DF2 was 30% off, mostly too low, and misses). Without Au and Ag r²SCAN+rVV10's error is 32%, which would miss. The 31 on bare oxides and graphite were 18% off, which passes (rev-vdW-DF2 was 29% off, and misses). The 20 prefactors of desorption were 1.5 decades off, mostly too high, which only just passes, but is no better than guessing one value for all. The 16 free-energy barriers to a first reaction on metals were 26% off, mostly too low, which misses (rev-vdW-DF2 was 26% off, mostly too low, and misses). The 14 free-energy barriers to a layer's decomposition on metals were 51% off, mostly too high, which misses, and is no better than guessing one value for all (rev-vdW-DF2 was 50% off, and misses). The worst was four times too high, in a perfect layer that left its fragments no free site, and 3 more layers gave no value. The 10 chances that a precursor reacts at a collision were 4.2 decades off, too high in 8, which misses, and is no better than guessing one value for all (rev-vdW-DF2 was 4.0 decades off, too high in 8, and misses). About half of those references are our estimates from the dose that saturates a face, whereas the calculation is for its best site. The 12 chances that H₂ or CH₄ reacts at a collision with a metal were 1.6 decades off, too high in 12, which passes (rev-vdW-DF2 was 1.0 decades off, too high in 10, and passes). The 43 full layers' densities were 27% off, which misses. On metals the outcome was right for 42 of 43 molecules that react on heating, and 18 of 27 that leave whole, which misses. Another 5 of its slowest cases hadn't ended. No rate was checked for a precursor of Mo, Ru or Hf, on a native oxide, or for any precursor on a layer. These are calculated steps on ideal slabs, and no forecast of whether or where a film grows, even where the methods agree. A rule that we built on such steps called 22 of 50 published cases of selective deposition rightly (44%), where always saying “no selectivity” gets 25."], "members": [{"member": "AcOH [acetic acid]", "note": "C₂H₃O₂* + H₂O → AcOH + OH*. A stretch of its way has no located saddle, and a higher one may lie there. In r²SCAN+rVV10 its products lie 0.80 eV above that top, which can matter more to its rate. Its cell is the wider one. The face has rearranged under the bound molecule, in that 1 of its Pt–O bonds parted. The binding includes that, and no barrier to it was searched for.", "r²SCAN+rVV10": 0.81, "rev-vdW-DF2": 0.73, "optB88-vdW": 0.72}, {"member": "BuPO₃H₂ [butylphosphonic acid]", "note": "C₄H₁₀O₃P* + H₂O → BuPO₃H₂ + OH*. A stretch of its way has no located saddle, and a higher one may lie there. In r²SCAN+rVV10 its products lie 1.36 eV above that top, which can matter more to its rate. Its cell is the wider one.", "r²SCAN+rVV10": 1.52, "rev-vdW-DF2": 1.56, "optB88-vdW": 1.65}, {"member": "BuSH [butanethiol]", "note": "C₄H₉S* + H₂O → BuSH + OH*. In r²SCAN+rVV10 its products lie 0.39 eV above that top, which can matter more to its rate. Its cell is the wider one. The layer is crowded, in that its weakest molecule gains 1.0 eV less than a lone one in r²SCAN+rVV10. Any one molecule's loss can relieve that, so a fast loss may only thin the layer.", "r²SCAN+rVV10": 1.92, "rev-vdW-DF2": 1.84, "optB88-vdW": 1.81}, {"member": "EtOH [ethanol]", "note": "C₂H₅O* + H₂O → EtOH + OH*. Another proposed path, which might be lower, came to nothing in DFT. Its cell is the wider one. The layer is crowded, in that its weakest molecule gains up to 0.3 eV less than a lone one in r²SCAN+rVV10. Any one molecule's loss can relieve that, so a fast loss may only thin the layer.", "r²SCAN+rVV10": 1.43, "rev-vdW-DF2": 1.5, "optB88-vdW": 1.61}, {"member": "Hacac [acetylacetone (enol)]", "note": "C₅H₇O₂* + H₂O → Hacac + OH*. A stretch of its way has no located saddle, and a higher one may lie there. Bonds other than its own changed too, and the energies include that. In r²SCAN+rVV10 its products lie 0.21 eV above that top, which can matter more to its rate. Its cell is the wider one. The layer is crowded, in that its weakest molecule gains 0.4 eV less than a lone one in r²SCAN+rVV10. Any one molecule's loss can relieve that, so a fast loss may only thin the layer. ", "r²SCAN+rVV10": 1.53, "rev-vdW-DF2": 1.44, "optB88-vdW": 1.42}, {"member": "Si(nPr)(OMe)₃ [trimethoxy(propyl)silane]", "note": "C₆H₁₅O₃Si* + H₂O → Si(nPr)(OMe)₃ + OH*. In r²SCAN+rVV10 its products lie 0.60 eV above that top, which can matter more to its rate. Its cell is the wider one. The layer is crowded, in that its weakest molecule gains 0.3 eV less than a lone one in r²SCAN+rVV10. Any one molecule's loss can relieve that, so a fast loss may only thin the layer. ", "r²SCAN+rVV10": 1.65, "rev-vdW-DF2": 1.61, "optB88-vdW": 1.68}, {"member": "SiMe₂(NMe₂)₂ [bis(dimethylamino)dimethylsilane]", "note": "C₆H₁₇N₂Si* + H₂O → SiMe₂(NMe₂)₂ + OH*. In r²SCAN+rVV10 its products lie 0.89 eV above that top, which can matter more to its rate. Its cell is the wider one. The layer is crowded, in that its weakest molecule gains 0.8 eV less than a lone one in r²SCAN+rVV10. Any one molecule's loss can relieve that, so a fast loss may only thin the layer.", "r²SCAN+rVV10": 1.75, "rev-vdW-DF2": 1.75, "optB88-vdW": 1.82}, {"member": "SiMe₃(NMe₂) [(dimethylamino)trimethylsilane]", "note": "C₅H₁₄NSi* + H₂O → SiMe₃(NMe₂) + OH*. In r²SCAN+rVV10 its products lie 0.66 eV above that top, which can matter more to its rate. Its cell is the wider one. The layer is crowded, in that its weakest molecule gains 0.4 eV less than a lone one in r²SCAN+rVV10. Any one molecule's loss can relieve that, so a fast loss may only thin the layer.", "r²SCAN+rVV10": 1.49, "rev-vdW-DF2": 1.46, "optB88-vdW": 1.54}, {"member": "hexyne [3-hexyne]", "note": "C₆H₉* + H₂O → hexyne + OH*. In r²SCAN+rVV10 its products lie 1.19 eV above that top, which can matter more to its rate. Its cell is the wider one. The layer is crowded, in that its weakest molecule gains 1.6 eV less than a lone one in r²SCAN+rVV10. Any one molecule's loss can relieve that, so a fast loss may only thin the layer.", "r²SCAN+rVV10": 1.73, "rev-vdW-DF2": 1.76, "optB88-vdW": 1.84}, {"member": "pyridine", "note": "C₅H₄N* + H₂O → pyridine + OH*. In r²SCAN+rVV10 its products lie 0.30 eV above that top, which can matter more to its rate. Its cell is the wider one. The layer is crowded, in that its weakest molecule gains 0.6 eV less than a lone one in r²SCAN+rVV10. Any one molecule's loss can relieve that, so a fast loss may only thin the layer.", "r²SCAN+rVV10": 1.64, "rev-vdW-DF2": 1.66, "optB88-vdW": 1.7}]}, {"quantity": "the fastest reaction's effective free-energy barrier G at 250 °C and 10 Pa, in eV, such that its rate for a site is (kT/h) exp(−G/kT)", "methods_and_checks": ["Each member is the first loss from one small, full layer, of a molecule from its better-held half (or of the nearest pairs, for a disulfide). A molecule's going back as it came is left out of the losses by heat. Which sorts were searched depends on what lies near those molecules, such as a proton of the face's, so a difference between members may be their packings' doing. A lower path, or another reaction altogether, may exist. Plane-wave PAW DFT on slabs in the DFT code. Learned potentials proposed the structures, r²SCAN+rVV10 converged them, and any other method is a single point on those. Energies have no zero-point terms. The fastest of the searched reactions is taken for each member, by transition-state theory at 250 °C and 10 Pa, so its sort can change along the series. No rate can exceed the gas's collisions with a site. A star marks what is bound to the surface, and an amorphous face is one small patch, whose sites may not be typical. A product can fall back until its by-product leaves, or until a further step uses it up, which is assumed to take a second. An H atom that splits off an arriving molecule on a metal is assumed not to return. This method's transition states missed our check against measurements: r²SCAN+rVV10 put 18 of 19, mostly of small molecules on silicon and metals, lower against the gas than experiments do, and was off by 0.38 eV on average (76% of their mean size, or 3.7 decades in a rate at 250 °C), and rev-vdW-DF2 by 0.30 eV (59%). A second check judged r²SCAN+rVV10's mean errors by pass marks that we fixed beforehand. Its measurements are mostly of small molecules, and its desorptions mostly of weakly bound ones, near 200 K. The 55 free-energy barriers to desorption from metals were 22% off, mostly too high, which passes, but is no better than guessing one value for all (rev-vdW-DF2 was 30% off, mostly too low, and misses). Without Au and Ag r²SCAN+rVV10's error is 32%, which would miss. The 31 on bare oxides and graphite were 18% off, which passes (rev-vdW-DF2 was 29% off, and misses). The 20 prefactors of desorption were 1.5 decades off, mostly too high, which only just passes, but is no better than guessing one value for all. The 16 free-energy barriers to a first reaction on metals were 26% off, mostly too low, which misses (rev-vdW-DF2 was 26% off, mostly too low, and misses). The 14 free-energy barriers to a layer's decomposition on metals were 51% off, mostly too high, which misses, and is no better than guessing one value for all (rev-vdW-DF2 was 50% off, and misses). The worst was four times too high, in a perfect layer that left its fragments no free site, and 3 more layers gave no value. The 10 chances that a precursor reacts at a collision were 4.2 decades off, too high in 8, which misses, and is no better than guessing one value for all (rev-vdW-DF2 was 4.0 decades off, too high in 8, and misses). About half of those references are our estimates from the dose that saturates a face, whereas the calculation is for its best site. The 12 chances that H₂ or CH₄ reacts at a collision with a metal were 1.6 decades off, too high in 12, which passes (rev-vdW-DF2 was 1.0 decades off, too high in 10, and passes). The 43 full layers' densities were 27% off, which misses. On metals the outcome was right for 42 of 43 molecules that react on heating, and 18 of 27 that leave whole, which misses. Another 5 of its slowest cases hadn't ended. No rate was checked for a precursor of Mo, Ru or Hf, on a native oxide, or for any precursor on a layer. These are calculated steps on ideal slabs, and no forecast of whether or where a film grows, even where the methods agree. A rule that we built on such steps called 22 of 50 published cases of selective deposition rightly (44%), where always saying “no selectivity” gets 25."], "members": [{"member": "AcOH [acetic acid]", "note": "C₂H₃O₂* + H₂O → AcOH + OH*. A stretch of its way has no located saddle, and a higher one may lie there. In r²SCAN+rVV10 its products lie 0.80 eV above that top, which can matter more to its rate. In r²SCAN+rVV10 that rate is 10^-2.3 s⁻¹. Its cell is the wider one. The face has rearranged under the bound molecule, in that 1 of its Pt–O bonds parted. The binding includes that, and no barrier to it was searched for.", "r²SCAN+rVV10": 1.59, "rev-vdW-DF2": 1.54, "optB88-vdW": 1.53}, {"member": "BuPO₃H₂ [butylphosphonic acid]", "note": "C₄H₁₀O₃P* + H₂O → BuPO₃H₂ + OH*. A stretch of its way has no located saddle, and a higher one may lie there. In r²SCAN+rVV10 its products lie 1.36 eV above that top, which can matter more to its rate. In r²SCAN+rVV10 that rate is 10^-13.5 s⁻¹. Its cell is the wider one.", "rev-vdW-DF2": 2.61, "optB88-vdW": 2.91}, {"member": "BuSH [butanethiol]", "note": "C₄H₉S* + H₂O → BuSH + OH*. In r²SCAN+rVV10 its products lie 0.39 eV above that top, which can matter more to its rate. In r²SCAN+rVV10 that rate is 10^-14.5 s⁻¹. Its cell is the wider one. The layer is crowded, in that its weakest molecule gains 1.0 eV less than a lone one in r²SCAN+rVV10. Any one molecule's loss can relieve that, so a fast loss may only thin the layer.", "r²SCAN+rVV10": 2.85, "rev-vdW-DF2": 2.91, "optB88-vdW": 2.82}, {"member": "EtOH [ethanol]", "note": "C₂H₅O* + H₂O → EtOH + OH*. Another proposed path, which might be lower, came to nothing in DFT. In r²SCAN+rVV10 that rate is 10^-5.9 s⁻¹. Its cell is the wider one. The layer is crowded, in that its weakest molecule gains up to 0.3 eV less than a lone one in r²SCAN+rVV10. Any one molecule's loss can relieve that, so a fast loss may only thin the layer.", "r²SCAN+rVV10": 1.97, "rev-vdW-DF2": 2.12, "optB88-vdW": 2.18}, {"member": "Hacac [acetylacetone (enol)]", "note": "C₅H₇O₂* + H₂O → Hacac + OH*. A stretch of its way has no located saddle, and a higher one may lie there. Bonds other than its own changed too, and the energies include that. In r²SCAN+rVV10 its products lie 0.21 eV above that top, which can matter more to its rate. In r²SCAN+rVV10 that rate is 10^-8.7 s⁻¹. Its cell is the wider one. The layer is crowded, in that its weakest molecule gains 0.4 eV less than a lone one in r²SCAN+rVV10. Any one molecule's loss can relieve that, so a fast loss may only thin the layer. ", "r²SCAN+rVV10": 2.25, "rev-vdW-DF2": 2.29, "optB88-vdW": 2.21}, {"member": "Si(nPr)(OMe)₃ [trimethoxy(propyl)silane]", "note": "C₆H₁₅O₃Si* + H₂O → Si(nPr)(OMe)₃ + OH*. In r²SCAN+rVV10 its products lie 0.60 eV above that top, which can matter more to its rate. In r²SCAN+rVV10 that rate is 10^-8.2 s⁻¹. Its cell is the wider one. The layer is crowded, in that its weakest molecule gains 0.3 eV less than a lone one in r²SCAN+rVV10. Any one molecule's loss can relieve that, so a fast loss may only thin the layer. ", "r²SCAN+rVV10": 2.2, "rev-vdW-DF2": 2.31, "optB88-vdW": 2.32}, {"member": "SiMe₂(NMe₂)₂ [bis(dimethylamino)dimethylsilane]", "note": "C₆H₁₇N₂Si* + H₂O → SiMe₂(NMe₂)₂ + OH*. In r²SCAN+rVV10 its products lie 0.89 eV above that top, which can matter more to its rate. In r²SCAN+rVV10 that rate is 10^-9.5 s⁻¹. Its cell is the wider one. The layer is crowded, in that its weakest molecule gains 0.8 eV less than a lone one in r²SCAN+rVV10. Any one molecule's loss can relieve that, so a fast loss may only thin the layer.", "r²SCAN+rVV10": 2.34, "rev-vdW-DF2": 2.42, "optB88-vdW": 2.44}, {"member": "SiMe₃(NMe₂) [(dimethylamino)trimethylsilane]", "note": "C₅H₁₄NSi* + H₂O → SiMe₃(NMe₂) + OH*. In r²SCAN+rVV10 its products lie 0.66 eV above that top, which can matter more to its rate. In r²SCAN+rVV10 that rate is 10^-8.8 s⁻¹. Its cell is the wider one. The layer is crowded, in that its weakest molecule gains 0.4 eV less than a lone one in r²SCAN+rVV10. Any one molecule's loss can relieve that, so a fast loss may only thin the layer.", "r²SCAN+rVV10": 2.27, "rev-vdW-DF2": 2.36, "optB88-vdW": 2.38}, {"member": "hexyne [3-hexyne]", "note": "C₆H₉* + H₂O → hexyne + OH*. In r²SCAN+rVV10 its products lie 1.19 eV above that top, which can matter more to its rate. In r²SCAN+rVV10 that rate is 10^-15.6 s⁻¹. Its cell is the wider one. The layer is crowded, in that its weakest molecule gains 1.6 eV less than a lone one in r²SCAN+rVV10. Any one molecule's loss can relieve that, so a fast loss may only thin the layer.", "r²SCAN+rVV10": 2.97, "rev-vdW-DF2": 2.74, "optB88-vdW": 2.77}, {"member": "pyridine", "note": "C₅H₄N* + H₂O → pyridine + OH*. In r²SCAN+rVV10 its products lie 0.30 eV above that top, which can matter more to its rate. In r²SCAN+rVV10 that rate is 10^-11.2 s⁻¹. Its cell is the wider one. The layer is crowded, in that its weakest molecule gains 0.6 eV less than a lone one in r²SCAN+rVV10. Any one molecule's loss can relieve that, so a fast loss may only thin the layer.", "r²SCAN+rVV10": 2.52, "rev-vdW-DF2": 2.61, "optB88-vdW": 2.61}]}]}